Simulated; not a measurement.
{"film": "amorphous In–Ga oxide (In:Ga = 1:1)", "defect": "none", "method": "Plane-wave PAW DFT in VASP 6.6.1, with the potentials In_d, Ga_d_GW, Zn, O and H, at 450 eV, in a periodic amorphous cell of about 72 metal atoms, made self-consistent at the one k-point (¼, ¼, ¼). Each run begins with a rough one in PBEsol, which in a charged cell gives a BRMIX warning, as it starts from neutral atoms. Every run is a single point at a structure that r²SCAN relaxed in our DFT code, in a cell that a learned potential had quenched. r²SCAN and LAK are meta-GGAs, and HSE06 is a screened hybrid. A quadrupole coupling, as NMR sees it, is C_Q = eQV_zz/h, where V_zz is the largest principal value in size of the electric field gradient at the nucleus, with the atoms at rest and no spin. η is that tensor's asymmetry, from 0 to 1, and near 1 the sign of C_Q means little. Q is 2.85783 for ²H, −25.58 for ¹⁷O, 772 for ¹¹⁵In, 107 for ⁷¹Ga and 122 for ⁶⁷Zn, in mb (Pyykkö, Mol. Phys. 116, 1328, 2018), the last good to 8%. The cores are frozen, so their polarisation is left out. Semicore r²SCAN frees the s and p shells under the metals' d shells, with their _sv_GW potentials at 520 eV. In, Ga and Zn count as bonded to O within 2.65, 2.35 and 2.5 Å, and to H within 2.45, 2.2 and 2.25, and H to O within 1.3.", "film's_making": "The film is modelled by 8 cubic, periodic and stoichiometric cells of 180 atoms, with no surface and no hydrogen of their own. A learned potential cooled each from a melt, at 10 K/ps from 1,900 to 700 K, at no pressure. r²SCAN relaxed the cells to zero pressure, though a cube keeps a shear stress of about 1 GPa, and aged them: it put a vacancy (neutral, and +2) or a proton at each O, or a hydride beside each metal atom, relaxed, undid that and relaxed again, and kept any form that was over 0.04 eV lower with no O–O or metal–metal bond. A wider search can still find lower ones. A sputtered or ALD film isn't made so, and its structure may differ.", "known_errors": "Against PySCF's r²SCAN with all electrons in 11 small molecules, the gradients at In, Ga and Zn were on average 10 to 12% too small with the usual potentials, and 2 to 4% with semicore ones, which free the next s and p shells. With either they were about 4% too small at O, and 3% too large at H. In four cells of amorphous InGaZnO₄, semicore potentials raised In's by 10%, Ga's by 9% and Zn's by 4%. No value here is corrected for that. In five defects' cells with the usual potentials, a cutoff of 600 eV or four k-points moved an element's in r²SCAN by under 1% on average. No larger cell was tried, and no second code has repeated a film.", "lab_check": "Against seven measured couplings of Zn, Ga and O in crystalline oxides and hydroxides, r²SCAN's median miss was 20%, which misses our bar of 15%, LAK's 20% and HSE06's 18%. r²SCAN's were 20 to 26% too small at three Ga, 43% at the one Zn, and up to 17% too large at three O. With semicore potentials, which we tried afterwards, its median miss was 18%. We found none at In or H, or in a film.", "series": "Quadrupole couplings: perfect cells of amorphous In–Ga oxide (In:Ga = 1:1)", "cell": {"name": "cell 1", "atoms": "In36 Ga36 O108", "side_Å": 13.14, "film's_density_g/cm³": 6.02}, "¹¹⁵In": {"columns": "the atom (and its neighbours), its shortest and longest bonds in Å, C_Q in MHz in r²SCAN, LAK, HSE06 and semicore r²SCAN, and η in r²SCAN", "rows": ["0 (6 O) 2.06 2.36 -237 -233 -250 -258 0.10", "1 (6 O) 2.09 2.32 252 249 265 274 0.23", "2 (6 O) 2.11 2.25 -142 -140 -151 -147 0.86", "3 (5 O) 2.09 2.17 266 263 280 300 0.47", "4 (6 O) 2.03 2.41 -296 -296 -313 -318 0.50", "5 (5 O) 2.04 2.21 -150 -148 -160 -155 0.52", "6 (5 O) 2.03 2.21 263 260 276 285 0.81", "7 (5 O) 2.07 2.30 -205 -203 -218 -226 0.89", "8 (5 O) 2.06 2.22 82 80 84 87 0.51", "9 (5 O) 2.01 2.44 178 178 186 -189 0.89", "10 (6 O) 2.02 2.47 -282 -281 -298 -305 0.21", "11 (5 O) 2.07 2.32 357 352 377 400 0.83", "12 (5 O) 2.02 2.42 308 304 323 335 0.78", "13 (6 O) 2.05 2.54 291 289 307 324 0.39", "14 (6 O) 2.07 2.41 201 199 211 195 0.94", "15 (6 O) 2.12 2.55 -200 -197 -211 -225 0.34", "16 (7 O) 2.05 2.42 -318 -315 -335 -338 0.11", "17 (6 O) 2.13 2.24 -63 -63 -66 -67 0.84", "18 (6 O) 2.11 2.28 156 154 163 175 0.81", "19 (6 O) 2.10 2.26 216 214 226 243 0.23", "20 (6 O) 2.05 2.25 -251 -248 -266 -264 0.26", "21 (5 O) 2.08 2.19 234 232 245 263 0.33", "22 (6 O) 2.10 2.27 183 181 193 200 0.46", "23 (7 O) 2.12 2.56 112 110 116 104 0.83", "24 (6 O) 2.08 2.23 -109 -107 -115 -123 0.12", "25 (6 O) 2.10 2.28 104 103 108 112 0.70", "26 (4 O) 2.02 2.09 257 253 268 278 0.33", "27 (5 O) 2.06 2.17 -213 -211 -225 239 0.98", "28 (6 O) 2.10 2.32 249 247 261 261 0.62", "29 (6 O) 2.13 2.45 126 125 132 143 0.81", "30 (6 O) 2.10 2.47 149 147 157 169 0.93", "31 (5 O) 2.06 2.15 260 257 273 287 0.66", "32 (5 O) 2.04 2.23 181 180 190 195 0.81", "33 (6 O) 2.10 2.55 241 237 251 269 0.49", "34 (6 O) 2.07 2.65 234 232 246 247 0.72", "35 (5 O) 2.05 2.25 343 338 360 360 0.58"], "mean_size_of_C_Q_MHz": {"all": {"r²SCAN": 214, "LAK": 212, "HSE06": 225, "semicore r²SCAN": 232}, "the 13 with 5 O": {"r²SCAN": 234, "LAK": 231, "HSE06": 246, "semicore r²SCAN": 256}, "the 20 with 6 O": {"r²SCAN": 199, "LAK": 197, "HSE06": 210, "semicore r²SCAN": 216}}}, "⁷¹Ga": {"columns": "the atom (and its neighbours), its shortest and longest bonds in Å, C_Q in MHz in r²SCAN, LAK, HSE06 and semicore r²SCAN, and η in r²SCAN", "rows": ["36 (5 O) 1.88 2.13 12.6 12.6 13.0 13.9 0.31", "37 (5 O) 1.85 2.07 -17.9 -18.1 -18.5 -19.1 0.95", "38 (4 O) 1.83 1.94 12.9 12.9 13.3 13.6 0.27", "39 (4 O) 1.84 1.90 -8.2 -8.3 -8.5 -9.1 0.83", "40 (4 O) 1.80 1.91 -16.9 -16.9 -17.8 -18.1 0.50", "41 (4 O) 1.80 1.91 -19.2 -19.3 -20.0 -21.0 0.81", "42 (4 O) 1.85 1.90 -15.3 -15.3 -15.8 -16.7 0.34", "43 (4 O) 1.78 1.92 -24.4 -24.3 -25.3 -26.6 0.66", "44 (6 O) 1.93 2.08 -13.9 -14.2 -14.4 -14.8 0.81", "45 (4 O) 1.82 1.96 24.2 24.4 24.8 25.8 0.75", "46 (5 O) 1.88 2.07 16.0 16.2 16.7 17.5 0.41", "47 (4 O) 1.80 1.92 -22.2 -22.4 -23.0 -24.3 0.35", "48 (4 O) 1.81 1.88 14.6 14.6 15.1 16.2 0.61", "49 (6 O) 1.88 2.16 -21.3 -21.5 -22.0 -22.5 0.51", "50 (4 O) 1.81 1.87 12.5 12.4 12.9 13.8 0.67", "51 (4 O) 1.84 1.90 -10.0 -10.0 -10.5 -10.7 0.97", "52 (4 O) 1.82 1.88 11.6 11.7 11.7 12.6 0.78", "53 (4 O) 1.82 1.89 -13.8 -13.7 -14.2 -14.6 0.41", "54 (4 O) 1.80 1.86 -21.3 -21.4 -22.2 -22.8 0.53", "55 (4 O) 1.85 1.94 11.4 11.4 11.6 -12.7 0.96", "56 (4 O) 1.82 1.87 18.2 18.1 18.7 19.8 0.58", "57 (4 O) 1.83 1.86 17.4 17.4 -18.1 18.6 0.99", "58 (5 O) 1.87 2.06 13.9 14.0 14.4 14.4 0.57", "59 (5 O) 1.87 2.01 15.6 15.7 16.2 17.0 0.38", "60 (5 O) 1.88 2.03 -9.6 -9.7 -9.9 -10.2 0.81", "61 (5 O) 1.88 1.98 7.6 7.6 7.8 9.0 0.59", "62 (5 O) 1.82 2.13 17.3 17.3 17.7 18.3 0.03", "63 (4 O) 1.82 1.89 13.5 13.7 14.0 14.6 0.55", "64 (5 O) 1.84 2.18 -15.3 -15.5 -15.9 -16.5 0.50", "65 (5 O) 1.82 2.15 -19.4 -19.5 -20.3 -21.1 0.34", "66 (5 O) 1.92 2.01 11.4 11.3 11.6 12.3 0.61", "67 (5 O) 1.88 2.09 -19.2 -19.3 -19.8 -21.3 0.23", "68 (4 O) 1.82 1.95 -25.1 -25.3 -26.1 -27.7 0.77", "69 (4 O) 1.84 1.93 -19.8 -19.9 -20.7 -21.1 0.81", "70 (4 O) 1.83 1.91 35.3 35.3 36.4 38.1 0.35", "71 (5 O) 1.88 2.09 -7.9 -8.1 -8.2 -8.0 0.54"], "mean_size_of_C_Q_MHz": {"all": {"r²SCAN": 16.3, "LAK": 16.4, "HSE06": 16.9, "semicore r²SCAN": 17.6}, "the 21 with 4 O": {"r²SCAN": 17.5, "LAK": 17.5, "HSE06": 18.1, "semicore r²SCAN": 19.0}, "the 13 with 5 O": {"r²SCAN": 14.1, "LAK": 14.2, "HSE06": 14.6, "semicore r²SCAN": 15.3}}}, "¹⁷O": {"columns": "the atom (and its neighbours), its shortest and longest bonds in Å, C_Q in MHz in r²SCAN, LAK, HSE06 and semicore r²SCAN, and η in r²SCAN", "rows": ["72 (In2Ga2) 2.01 2.18 2.65 2.58 -2.76 2.64 0.98", "73 (InGa2) 1.82 2.19 6.79 6.46 6.95 6.80 0.20", "74 (In3Ga) 1.90 2.29 0.47 -0.53 -0.40 -0.47 0.99", "75 (In3) 2.08 2.18 4.43 4.10 4.68 4.42 0.33", "76 (In4) 2.08 2.23 1.36 1.18 1.53 1.35 0.87", "77 (In4) 2.12 2.35 2.48 -2.19 2.76 2.48 0.94", "78 (In3) 2.06 2.19 4.79 4.30 5.12 4.77 0.44", "79 (In3) 2.04 2.10 5.17 4.71 5.47 5.16 0.52", "80 (In2Ga) 1.82 2.15 5.68 5.31 5.89 5.69 0.50", "81 (InGa2) 1.83 2.15 5.56 5.17 5.79 5.56 0.57", "82 (In2Ga) 1.88 2.12 5.92 5.66 6.12 5.91 0.39", "83 (In2Ga) 1.93 2.18 4.31 3.96 4.57 4.31 0.45", "84 (InGa2) 1.85 2.05 5.74 5.41 5.92 5.75 0.26", "85 (InGa2) 1.86 2.16 3.70 3.45 3.88 3.70 0.91", "86 (In2Ga) 1.95 2.07 5.62 5.20 5.88 5.62 0.30", "87 (In3Ga) 2.05 2.23 1.45 1.29 1.60 1.45 0.80", "88 (InGa2) 1.88 2.17 4.38 4.01 4.61 4.40 0.53", "89 (InGa2) 1.84 2.11 5.22 4.81 5.43 5.22 0.40", "90 (In3Ga) 1.98 2.32 2.45 2.23 2.61 2.43 0.56", "91 (Ga3) 1.85 2.08 5.41 5.07 5.63 5.43 0.79", "92 (In3) 2.02 2.16 6.21 5.76 6.49 6.21 0.46", "93 (In2Ga2) 1.85 2.36 2.82 2.71 2.91 2.82 0.56", "94 (InGa2) 1.81 2.14 4.29 4.00 4.50 4.30 0.61", "95 (In3Ga) 1.88 2.33 -2.33 -2.26 -2.40 -2.34 0.85", "96 (In2Ga) 1.90 2.10 5.28 4.97 5.47 5.27 0.59", "97 (In2Ga) 1.92 2.24 3.76 3.50 3.99 3.76 0.26", "98 (InGa2) 1.82 2.16 5.57 5.25 5.76 5.58 0.36", "99 (In2Ga) 1.83 2.09 4.89 4.42 5.18 4.89 0.41", "100 (In2Ga) 1.89 2.19 5.06 4.60 5.34 5.06 0.63", "101 (In3Ga) 1.92 2.28 4.00 3.78 4.16 4.00 0.75", "102 (In3Ga) 1.91 2.44 -2.03 -1.92 -2.14 -2.00 0.34", "103 (InGa3) 1.90 2.26 -3.55 -3.43 -3.62 -3.57 0.59", "104 (In2Ga) 1.83 2.14 4.99 4.61 5.23 5.00 0.56", "105 (InGa2) 1.86 2.14 4.45 4.12 4.67 4.46 0.28", "106 (In2Ga2) 1.87 2.54 3.81 3.65 3.92 3.82 0.61", "107 (In3Ga) 1.84 2.30 -2.97 -2.88 -3.02 -2.97 0.58", "108 (InGa2) 1.84 2.17 4.69 4.35 4.93 4.71 0.80", "109 (InGa2) 1.83 2.13 4.38 4.09 4.56 4.39 0.08", "110 (Ga3) 1.89 1.94 6.69 6.36 6.88 6.71 0.30", "111 (Ga3) 1.81 2.05 4.99 4.62 5.25 5.01 0.55", "112 (In2Ga2) 1.87 2.48 -3.23 -3.13 -3.29 -3.22 0.78", "113 (InGa2) 1.80 2.09 2.96 2.76 3.09 2.96 0.86", "114 (InGa2) 1.84 2.12 3.70 3.42 3.89 3.70 0.33", "115 (In3Ga) 1.85 2.55 2.67 2.42 2.87 2.66 0.63", "116 (In3Ga) 1.88 2.56 4.01 3.76 4.19 3.99 0.35", "117 (In2Ga2) 1.94 2.42 2.99 2.90 3.05 2.99 0.83", "118 (In2Ga2) 1.93 2.15 -1.81 -1.69 -1.91 -1.82 0.67", "119 (In2Ga2) 1.92 2.28 -2.63 -2.54 -2.67 -2.63 0.81", "120 (In4) 2.11 2.47 -1.32 -1.25 -1.35 -1.32 0.85", "121 (In3) 2.06 2.12 4.57 4.16 4.85 4.55 0.69", "122 (InGa2) 1.85 2.09 2.69 2.50 2.81 2.71 0.94", "123 (In2Ga) 1.84 2.16 3.91 3.70 4.05 3.90 0.89", "124 (InGa2) 1.90 2.24 5.86 5.57 6.05 5.87 0.20", "125 (Ga3) 1.82 1.93 5.25 4.94 5.43 5.28 0.46", "126 (In2Ga) 1.83 2.12 6.08 5.75 6.27 6.07 0.36", "127 (In2Ga) 1.80 2.22 3.86 3.68 3.96 3.85 0.65", "128 (In2Ga) 1.84 2.13 5.58 5.15 5.86 5.58 0.66", "129 (In3Ga) 2.03 2.29 -1.71 -1.63 -1.82 -1.71 0.85", "130 (In2Ga) 1.85 2.25 -5.15 -4.78 -5.39 -5.16 0.77", "131 (In3Ga) 1.90 2.36 -3.19 -3.03 -3.29 -3.19 0.83", "132 (Ga3) 1.88 2.08 6.27 5.96 6.46 6.29 0.33", "133 (In3Ga) 1.86 2.32 -2.75 -2.61 -2.83 -2.74 0.35", "134 (In3Ga) 1.85 2.24 4.57 4.37 4.75 4.58 0.38", "135 (In2Ga) 1.84 2.19 3.79 3.51 3.96 3.79 0.77", "136 (InGa2) 1.90 2.07 5.80 5.54 5.96 5.80 0.27", "137 (In2Ga) 1.94 2.19 -4.16 -4.02 -4.30 -4.15 0.86", "138 (InGa2) 1.82 2.16 4.86 4.44 5.12 4.87 0.78", "139 (Ga3) 1.86 1.94 6.49 6.11 6.67 6.50 0.35", "140 (InGa2) 1.84 2.08 5.56 5.31 5.72 5.57 0.11", "141 (In2Ga) 1.87 2.21 3.82 3.61 4.00 3.82 0.24", "142 (InGa2) 1.86 2.13 4.72 4.30 4.98 4.74 0.69", "143 (In3Ga) 1.91 2.25 3.02 2.89 3.08 3.00 0.42", "144 (In3Ga) 1.87 2.30 -1.78 -1.68 -1.87 -1.80 0.87", "145 (In2Ga) 1.95 2.14 4.05 3.75 4.26 4.05 0.35", "146 (In3Ga) 1.93 2.55 2.65 2.46 2.77 2.65 0.71", "147 (InGa2) 1.86 2.07 5.69 5.31 5.94 5.69 0.53", "148 (In2Ga2) 1.91 2.29 -2.71 -2.63 -2.74 -2.71 0.48", "149 (InGa2) 1.93 2.18 4.86 4.60 5.05 4.87 0.45", "150 (In2Ga) 2.02 2.10 3.80 3.61 3.94 3.79 0.84", "151 (InGa2) 1.80 2.05 5.73 5.33 5.97 5.74 0.54", "152 (In2Ga) 1.82 2.15 4.98 4.57 5.24 4.97 0.68", "153 (In2Ga) 1.88 2.09 4.98 4.52 5.27 4.98 0.93", "154 (In2Ga) 1.84 2.24 5.64 5.31 5.86 5.65 0.57", "155 (InGa2) 1.83 2.11 5.83 5.38 6.08 5.83 0.47", "156 (InGa2) 1.84 2.18 5.46 5.13 5.66 5.47 0.78", "157 (In4) 2.10 2.25 -1.95 -1.82 -2.04 -1.93 0.74", "158 (In2Ga2) 1.83 2.47 4.01 3.74 4.17 4.02 0.48", "159 (In4) 2.18 2.35 1.78 1.58 1.90 1.78 0.66", "160 (In2Ga2) 1.95 2.65 3.36 3.16 3.53 3.36 0.88", "161 (InGa3) 1.92 2.19 -1.56 -1.54 1.59 -1.57 0.95", "162 (In3Ga) 1.92 2.42 -3.78 -3.60 -3.91 -3.78 0.30", "163 (Ga3) 1.84 2.07 4.65 4.37 4.81 4.65 0.18", "164 (InGa2) 1.83 2.10 3.35 3.17 3.48 3.35 0.80", "165 (In2Ga) 1.88 2.32 4.77 4.56 4.87 4.77 0.33", "166 (InGa2) 1.85 2.19 5.97 5.58 6.19 5.98 0.56", "167 (InGa2) 1.82 2.11 6.31 5.92 6.51 6.31 0.29", "168 (In3Ga) 1.87 2.41 -2.12 -1.99 -2.25 -2.12 0.46", "169 (InGa2) 1.86 2.19 5.18 4.82 5.38 5.19 0.32", "170 (In2Ga) 1.86 2.14 4.81 4.60 4.96 4.80 0.39", "171 (In2Ga2) 1.93 2.25 -3.02 -2.90 -3.11 -3.02 0.84", "172 (In2Ga) 1.85 2.12 6.12 5.67 6.37 6.12 0.37", "173 (Ga3) 1.80 1.99 5.18 4.84 5.38 5.19 0.43", "174 (In2Ga) 1.90 2.12 4.56 4.13 4.87 4.56 0.22", "175 (In2Ga2) 1.82 2.45 -2.84 -2.61 -2.98 -2.86 0.61", "176 (In2Ga2) 1.92 2.32 3.52 3.34 3.60 3.50 0.27", "177 (In4) 2.10 2.16 1.39 -1.32 1.48 1.37 0.96", "178 (InGa2) 1.78 2.05 -4.28 -4.11 -4.37 -4.28 0.86", "179 (InGa3) 1.88 2.15 -2.55 -2.47 -2.63 -2.57 0.46"], "mean_size_of_C_Q_MHz": {"all": {"r²SCAN": 4.12, "LAK": 3.86, "HSE06": 4.29, "semicore r²SCAN": 4.12}, "the 68 with 3 metals": {"r²SCAN": 4.99, "LAK": 4.66, "HSE06": 5.2, "semicore r²SCAN": 4.99}, "the 40 with 4 metals": {"r²SCAN": 2.63, "LAK": 2.49, "HSE06": 2.74, "semicore r²SCAN": 2.63}}}, "run_times": ["r²SCAN ground state, with core levels and field gradients, in VASP (180 atoms): 832 s on 16 vCPUs (AMD EPYC).", "LAK ground state, with core levels and field gradients, in VASP (180 atoms): 1,675 s on 16 vCPUs (AMD EPYC).", "HSE06 ground state, with core levels and field gradients, in VASP (180 atoms): 3,606 s on 16 vCPUs (AMD EPYC).", "semicore r²SCAN ground state, with core levels and field gradients, in VASP (180 atoms): 3,219 s on 16 vCPUs (AMD EPYC)."]}